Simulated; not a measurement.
{"fragment": "CH3O", "formula": "CH3O", "covered_by": "(EtCp)*, 3 in the cell, or 1.9 a nm²", "abbreviations": {"EtCp": "ethylcyclopentadienyl, C7H9"}, "face": "Rh(111)", "about": "Part of a network of reactions for the thermal atomic layer deposition of Rh on itself. The slab was cut from the crystal at rev-vdW-DF2's lattice (a = 3.811 Å), and is 6.6 Å thick, with its lowest 50% of atoms held. In rev-vdW-DF2's tests of this slab with Cl, CO and an adatom, a finer k-mesh than the energies' moved an energy of adsorption by up to 0.01 eV (0.6%), a wider cell (where the site was the same) by 0.04 eV (2.1%), and more held layers by 0.06 eV (3.0%), where the percentages are of those energies' mean size. The clean slab has no moment in rev-vdW-DF2, but r²SCAN+rVV10 has a magnetic state that is 3 meV an atom lower, which isn't used.", "method": "Plane-wave PAW DFT in our DFT code. rev-vdW-DF2 made the structures and vibrations, from starts that learned potentials proposed, and r²SCAN+rVV10, optB88-vdW and RPBE are single points on those structures. optB88-vdW is close kin to rev-vdW-DF2, so their agreement shows little. RPBE has no dispersion, so it binds large fragments too weakly, to the slab and to each other. A star marks what is adsorbed. Energies are electronic, with no zero-point energy unless they say so. PET-MAD ran with D3 dispersion. The slab is Rh100, with its lowest 50 atoms held, in a cell of 1.57 nm² by 25 Å, with a dipole correction. Its k-mesh is 2×2 shifted for structures and 3×3 for energies, which are extrapolated from a Gaussian smearing of 0.2 eV. Each energy had a search for lower electronic states. rev-vdW-DF2's also tested for a magnet, and the other methods have spin only where it found one. In a bond or a structure the slab's atoms are marked (s) and the layer's (l), and z is from the slab's highest atom under the layer alone. Atoms count as bonded within 1.22 times the sum of their covalent radii plus 0.1 Å, and hollows of different stacking aren't told apart. Wavenumbers are with the slab held still, so by the reduced mass the stretch of a bond to one of its atoms is too low, by up to about half where that atom is much the lighter. The layer is held still too, so the stretch of a heavy atom's bond to one of its light atoms can be several times too low. The layer's copies are spectators, and whatever the equation names is added to them. Every structure has that same count, which stay whole on the slab but are arranged anew, and its energy is taken against the layer alone, as its own search arranged it, which needn't be the lowest way. What is added can squeeze the spectators into the rest of a small cell, which can cost more than on a wide face at this coverage. Only a metal atom that is added, bare or in a complex, may bond to spectators, and not if one of its ligands is their like. Any other bond to one counts as another species, and so as another step. Whether such a layer would form, or last at a process's temperature, isn't tested here.", "the_layer_alone_in_rev-vdW-DF2": {"copies_by_their_bonds": {"C to 1 Rh (×5)": 3}}, "known_errors": ["Against 9 binding energies of H, O and small molecules on Ru, Rh and Ir, derived from measurements, the mean absolute error was 0.33 eV (29% of the mean size) in rev-vdW-DF2, 0.49 (43%) in r²SCAN+rVV10, 0.33 (29%) in optB88-vdW and 0.29 (25%) in RPBE. In rev-vdW-DF2, all of them were too strong. RPBE's error is mostly that of NH₃ and two alkanes, which it binds too weakly or not at all. In rev-vdW-DF2, 7 differences between them of over 0.2 eV (0.61 on average) were 25% off, and 100% had the right sign. So rev-vdW-DF2 missed our pass mark (0.2 eV and 25%, with differences under 50% off and 85% right in sign). Trends between faces are barely tested. No measured case had a halogen, a precursor or a large ligand, or was on Mo or a compound.", "That check is of clean faces. Among spectators only two values were checked, water's binding among O on Ru and CO's barrier to burning among O on Rh (with 0.44 of a layer, against the measured 0.5), and the mean absolute error was 0.18 eV (20% of the mean size) in rev-vdW-DF2, 0.33 (37%) in r²SCAN+rVV10, 0.18 (21%) in optB88-vdW and 0.27 (30%) in RPBE. These are too few for a pass.", "A lower arrangement may exist. A fragment that is no step's reactant has seldom had such a start.", "Of 161 random states and tops on covered faces, a search twice as long from another seed found one lower by over 0.1 eV for 29 (18%), by 1.12 eV at most, and only a higher one for 25. It found one for 1 of the 2 that had none.", "In 14 random cases with no spin in the narrower cells, VASP's r²SCAN+rVV10 gave the saddles' heights over their two ends within 0.008 eV of this program's on average (1.0% of their mean size), and 0.04 eV at worst."], "search": "The learned potential PET-MAD relaxed 73 starts, and then 32 changes to the lowest. Some were set aside, as it bonded to a spectator (4 starts); it broke up (2 starts); a spectator broke up (2 starts). Another learned potential relaxed the lowest again. DFT relaxed 4 of the proposed structures.", "reaction": "CH4(g) + H2O(g) → CH3O* + 1.5 H2(g)", "its_energy_eV": {"covered": {"rev-vdW-DF2": 1.0, "r²SCAN+rVV10": 0.95, "optB88-vdW": 0.89, "RPBE": 2.04, "range": "1.15 eV, 94% of their mean size (0.11 eV without RPBE)", "signs": "agree"}, "clean": {"rev-vdW-DF2": 0.84, "r²SCAN+rVV10": 0.79, "optB88-vdW": 0.76, "RPBE": 1.68}}, "rise_from_the_clean_face_eV": {"rev-vdW-DF2": 0.17, "r²SCAN+rVV10": 0.16, "optB88-vdW": 0.12, "RPBE": 0.36, "range": "0.24 eV, 119% of their mean size (0.05 eV without RPBE)", "signs": "agree"}, "in_rev-vdW-DF2": {"bonded": "O to 2 Rh", "bonded_on_the_clean_face": "O to 3 Rh", "bonds_to_the_slab_Å": {"O5–Rh(s)": [2.14, 2.18]}, "own_bonds_Å": {"C1–H2": 1.11, "C1–H3": 1.11, "C1–H4": 1.11, "C1–O5": 1.42}, "bader_charge_e": -0.49, "bader_charges_e": {"C1": 0.5, "H2": -0.0, "H3": -0.01, "H4": -0.0, "O5": -0.98}, "work_function_eV": {"the_layer_alone": 3.77, "with_it": 3.73}, "wavenumbers_cm-1": "93 165 203 225 278 331 977 1100 1115 1389 1397 1420 2765 2898 2932", "to_the_nearest_spectators_Å": ["H3–H(l) 2.13", "O5–H(l) 2.34", "O5–H(l) 2.48"], "structure_Å": "C1 0.00 0.00 2.53; H2 0.95 -0.11 3.10; H3 -0.84 -0.13 3.24; H4 -0.03 1.04 2.12; O5 -0.07 -0.98 1.51; Rh(s) -1.35 -0.80 -0.19; Rh(s) 1.27 -0.80 -0.20; H(l) -2.74 0.15 2.33; H(l) 1.64 -2.32 2.40; H(l) -1.23 -3.05 2.23"}, "notes": ["Some of the clean face's values are from a cell of another width."], "run_times": ["a search for a fragment's layers with the learned potential PET-MAD (196 atoms): 5,414 s on 16 vCPUs (AMD EPYC).", "anneals by molecular dynamics, and relaxations with a learned potential, and not DFT (148 atoms): 151 s on one shared H100.", "relaxations with a learned potential, and not DFT, 2 runs (148 to 153 atoms): 2 s each on one shared H100.", "rev-vdW-DF2 relaxation of a slab in our DFT code, 8 runs (148 to 153 atoms): 213 to 813 s each on 16 vCPUs (AMD EPYC, Intel Xeon).", "rev-vdW-DF2 single point on a slab in our DFT code, with a search for lower electronic states, 5 runs (148 to 153 atoms): 108 to 3,038 s each on 16 vCPUs (AMD EPYC, Intel Xeon).", "a search for a fragment's poses with the learned potential PET-MAD (105 atoms): 378 s on 16 vCPUs (Intel Xeon).", "a search for a fragment's poses among spectators with the learned potential PET-MAD (153 atoms): 756 s on 16 vCPUs (Intel Xeon).", "r²SCAN+rVV10 single point on a slab in our DFT code, with a search for lower electronic states, 2 runs (148 to 153 atoms): 343 to 562 s each on 16 vCPUs (AMD EPYC).", "optB88-vdW single point on a slab in our DFT code, with a search for lower electronic states, 2 runs (148 to 153 atoms): 180 to 185 s each on 16 vCPUs (AMD EPYC, Intel Xeon).", "RPBE single point on a slab in our DFT code, with a search for lower electronic states, 2 runs (148 to 153 atoms): 138 to 149 s each on 16 vCPUs (AMD EPYC, Intel Xeon).", "rev-vdW-DF2 force constants of an adsorbate by finite differences in our DFT code (153 atoms): 2,372 s on 16 vCPUs (Intel Xeon)."]}